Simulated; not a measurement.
{"formula": "Sr6As3P", "space_group": "P2_1/c", "property": "relaxed structure and formation energy", "method": {"name": "r²SCAN+rVV10", "program": "dft", "known_error": "On compounds with a large volume per atom in our tests, it missed measured formation enthalpies by 0.06 eV per atom and volumes by 1.7% on average. Its competing phases and elements may have used one too. Put on one zero, their energies agreed within 0.13 meV per atom in nine of ten, but about one magnetic run in fifty ended in another state."}, "notes": ["A learned potential took the relaxation's first steps, and DFT finished it. No distortion of lower symmetry was looked for, except any that an order of spins or orbitals brings, so the crystal may be unstable against one.", "The hull is built from a list of measured and predicted phases of these elements, in the same method. Most of those were relaxed by a learned potential and then loosely by DFT, which in a few left the potential's cell as it was.", "A label such as Sr1 counts that element's sites, in the structure's order.", "Our list of phases has no other structure of this formula, so none was compared.", "The gap in r²SCAN+rVV10 is typically 20 to 30% too narrow, by our tests."], "structure": {"cell": {"a": 7.658, "b": 8.133, "c": 13.399, "beta": 124.91}, "sites": [["Sr", "4e", 0.1152, 0.1858, 0.4267], ["Sr", "4e", 0.2419, 0.6904, 0.425], ["Sr", "4e", 0.4006, 0.0782, 0.2527], ["As", "2a", 0, 0, 0], ["As", "4e", 0.2246, 0.0746, 0.7497], ["P", "2d", 0.5, 0, 0.5]], "relaxed_in": "r²SCAN+rVV10", "before_relaxation": {"source": "a calculated one from the Alexandria database", "space_group": "P2_1/c", "cell": {"a": 7.706, "b": 8.178, "c": 13.476, "beta": 124.26}, "sites": [["Sr", "4e", 0.1182, 0.1833, 0.431], ["Sr", "4e", 0.2355, 0.6927, 0.42], ["Sr", "4e", 0.3992, 0.0765, 0.2532], ["As", "2a", 0, 0, 0], ["As", "4e", 0.2191, 0.075, 0.7448], ["P", "2d", 0.5, 0, 0.5]]}}, "values": {"formation_energy_eV_per_atom": -1.285, "energy_above_hull_meV_per_atom": 50, "cohesive_energy_eV_per_atom": 3.72, "band_gap_eV": 1.2, "gap_is_direct": true, "least_direct_gap_eV": 1.2, "density_g_per_cm3": 3.79, "volume_Å3_per_atom": 34.22, "magnetic_order": "none", "dimensions_of_bonding": 3, "is_polar": false, "nearest_neighbours_Å": {"Sr–P": 2.94, "Sr–As": 3.0}, "neighbours": {"Sr1": "1 P at 2.94 Å, 4 As (2 at 3.04 to 3.13, 1 at 3.52 and 1 at 4.01 Å) and 1 Sr at 3.86 Å", "Sr2": "4 As (2 at 3.00 to 3.13, 1 at 3.51 and 1 at 4.02 Å), 1 P at 3.00 Å and 2 Sr at 3.86 and 4.02 Å", "Sr3": "1 P at 3.01 Å and 3 As (1 at 3.06, 1 at 3.12 and 1 at 3.14 Å) [SrPAs₃, with angles of 91 to 138°]", "As1": "6 Sr (2 at 3.00, 2 at 3.04 and 2 at 3.06 Å)", "As2": "8 Sr (6 at 3.12 to 3.52 and 2 at 4.01 to 4.02 Å)", "P": "6 Sr (2 at 2.94, 2 at 3.00 and 2 at 3.01 Å)"}, "lowest_mixture_of_other_formulas": [{"formula": "Sr3As2", "space_group": "Pnma", "share_of_atoms": 0.75, "formation_energy_eV_per_atom": -1.357, "structure_is_by_analogy": true}, {"formula": "Sr3P2", "space_group": "I-42d", "share_of_atoms": 0.25, "formation_energy_eV_per_atom": -1.271, "structure_is_from": "the Materials Project"}], "energy_above_that_mixture_meV_per_atom": 50}, "notes_on_the_results": {"notes": ["Through their 4 As and 1 P, Sr1 and Sr2 each share edges with 9 Sr, and corners with 13 Sr (Sr–As/P–Sr 95 to 180°). Through its 3 As and 1 P, Sr3 shares edges with 6 Sr, and corners with 12 Sr (Sr–As/P–Sr 88 to 180°).", "The formation energy is relative to fcc Sr (ferromagnetic in r²SCAN+rVV10, unlike the real metal; the moments lower that metal by about 8 meV per Sr atom), grey As and black P (measured enthalpies usually start from red P or else from white P, which lies higher).", "The relaxed crystal is itself among the listed phases, one from Alexandria.", "No moments survive from a start with parallel spins.", "The band gap is direct, at Γ."]}, "run_times": {"relaxation_and_ground_state": ["The learned potential PET-MAD, first guess at the structure, which DFT may not use (20 atoms): 12 s on 4 vCPUs (AMD EPYC).", "r²SCAN+rVV10 single point, 2 runs (20 atoms): 12 s (18 k-points, spin-polarised) and 13 s (60 k-points) on 16 vCPUs (AMD EPYC).", "r²SCAN+rVV10 relaxation (20 atoms, 18 k-points, 5 steps): 15 s on 16 vCPUs (AMD EPYC).", "r²SCAN+rVV10 single point with band energies, 2 runs (20 atoms, 18 k-points): 9 s (bands at 10 k-points) and 19 s (bands at 46 k-points) on 16 vCPUs (AMD EPYC).", "Together these used 19 vCPU-minutes."]}}